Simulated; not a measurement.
{"formula": "FrSbBrF3", "space_group": "P-1", "property": "lattice thermal conductivity", "of": {"temperature_K": 600}, "method": {"name": "the phonons' Boltzmann equation with three-phonon, four-phonon and isotope scattering, and wave-like tunnelling between branches, on forces from r²SCAN", "program": "The DFT code, phono3py 4.13 and FourPhonon 1.3, with our own scripts for the force constants", "known_error": "In our tests near 300 K, some in PBEsol, crystals that were too anharmonic for this method or had imaginary modes came out at 0.3 to 4 times the measured value."}, "notes": ["The crystal is taken as perfectly ordered, and any mixing of its elements on one kind of site, as in a solid solution, would usually lower the conductivity, and greatly if their masses differ widely.", "Fr is taken as one isotope, and the defects that radioactive decay leaves in a real crystal, which lower its conductivity, are left out.", "Wavevectors q are in the reciprocal axes of the conventional cell.", "The vibrations are calculated without spin–orbit coupling, which can shift them with such heavy atoms.", "The remaining notes are on the crystal's structure and ground state.", "Nearly all the compounds of Fr from which the hull is built are copies of like elements' compounds, so a missing competing phase is likelier than usual.", "The gap of a halide in r²SCAN is typically 25 to 35% too narrow, by our tests."], "caution": "Some of these results are doubtful; see the notes after them.", "structure": {"cell": {"a": 4.645, "b": 8.194, "c": 9.372, "alpha": 111.96, "beta": 98.64, "gamma": 102.94}, "sites": [["Fr", "2i", 0.0071, 0.1759, 0.3442], ["Sb", "2i", 0.3238, 0.6422, 0.2013], ["Br", "2i", 0.4477, 0.2676, 0.0595], ["F", "2i", 0.2332, 0.2872, 0.7176], ["F", "2i", 0.311, 0.6097, 0.3994], ["F", "2i", 0.3868, 0.9077, 0.3198]], "relaxed_in": "r²SCAN", "starting_structure": "a guess, made by putting other elements into another crystal's structure, with its cell estimated from like compounds, by learned potentials and a fit to DFT's volumes"}, "values": {"conductivity_W_per_m_K": null}, "ground_state": {"method": "r²SCAN", "program": "dft", "energy_above_hull_meV_per_atom": 0, "magnetic_order": "none"}, "notes_on_the_results": {"notes": ["The conductivity isn't settled, since in displacements as large as thermal motion's at 600 K the cubic forces are 32.3% of the harmonic ones, and we trust force constants of the lattice at rest only up to 30%. The fitted force constants give no imaginary phonon.", "Its phonons' widths are on average 24.6% of their frequencies, counting none as over 100%, where we trust this perturbation theory only up to 8%. Without four-phonon scattering, whose calculated rates are unsure once they are so high, the mean width would be 12.8%. The solution itself came to 0.30 W/(m K), as a mean over directions. That and the figures below may be far off, and count as no values. In our tests, crystals that were too anharmonic mostly came out at 0.4 to 0.9 times their measured conductivities, but CuI at 4 times. The force constants were fitted to the forces in 142 randomly displaced supercells, with Born charges found by perturbation theory with r²SCAN.", "By direction, the solution came to 0.28 W/(m K) along a, 0.33 along b and 0.30 along c, and its principal values are 0.24, 0.31 and 0.35. The lowest lies 25° from the normal to b and c.", "The heat capacity is 1.55 MJ/(m³ K). In displacements as large as classical thermal motion's, the cubic forces are 32% of the harmonic ones. The strongest bonds set that figure, which says little of a loosely held atom. Over all the modes, most of which carry little heat, the phonons' widths are on average 24.6% of their frequencies, and would be 12.8% without four-phonon scattering. Four-phonon collisions make 34% of the scattering of those that carry the heat.", "Half of the heat is carried by phonons below 21 cm⁻¹, and nine tenths below 140, in a spectrum that reaches 558 and whose widest gap runs from 281 to 468. Half is carried by free paths of over 2.0 nm, in modes that hold 1.2% of the heat capacity. Half is carried by phonons that are faster than 1.1 km/s, and half by those that live longer than 1.7 ps. These medians follow whichever modes still carry the heat, so more scattering can raise them.", "By frequency, in steps of 50 cm⁻¹ from zero, the shares of the heat are 78, 8, 5, 0, 2, 1, 0, 0, 0 and 2%, with 4% above 500. By branch, counted from the lowest at each wavevector, the first 6 carry 22, 24, 22, 3, 2 and 2%, and the other 30 together 25%.", "These are the 8 modes with the largest shares of the heat on this mesh of 637 wavevectors, each with its number of equivalent wavevectors, its frequency, speed and lifetime, and their joint share: branch 3 at q = (0, 0, 1/7), ×2, 14 cm⁻¹, 2.4 km/s, 5.3 ps, 2.3%; branch 3 at q = (1/13, 0, 0), ×2, 11 cm⁻¹, 1.9 km/s, 7.8 ps, 2.2%; branch 3 at q = (0, 1/7, −1/7), ×2, 14 cm⁻¹, 2.1 km/s, 5.7 ps, 2.1%; branch 3 at q = (0, 1/7, 0), ×2, 14 cm⁻¹, 2.1 km/s, 4.5 ps, 1.7%; branch 2 at q = (1/13, 0, 0), ×2, 7 cm⁻¹, 1.3 km/s, 9.8 ps, 1.4%; branch 1 at q = (0, 0, 1/7), ×2, 5 cm⁻¹, 1.2 km/s, 13 ps, 1.3%; branch 3 at q = (1/13, −1/7, 0), ×2, 16 cm⁻¹, 2.1 km/s, 3.2 ps, 1.2%; branch 3 at q = (1/13, 0, −1/7), ×2, 15 cm⁻¹, 2.0 km/s, 3.9 ps, 1.2%. The modes nearest Γ also stand for the longer waves that the mesh misses, so their shares, and those of the lowest frequencies, depend on the mesh. The four-phonon rates are sampled at random, so the lifetime and share of a mode that is scattered mostly that way can be far off.", "It would be 21% higher without four-phonon scattering, the same with one isotope of each element, and the same by relaxation times. Tunnelling between modes gives 69% of it, or 0.21 W/(m K), which is left out of the shares of the heat above. Our own correction for the longest sound waves, which phono3py's mesh samples poorly, gives 4% of the conductivity. In grains of 100 nm, whose walls scatter every phonon, it is 0.30 W/(m K), or 100% as much. That includes 0.21 W/(m K) of tunnelling, which was calculated again with the walls' scattering added to the modes' widths. Of the heat in those grains, tunnelling aside, half is carried below 21 cm⁻¹ and nine tenths below 145, and the lowest three branches carry 67%. With tunnelling, the conductivity within such a grain is 0.28 W/(m K) along a, 0.33 along b and 0.30 along c. Tunnelling isn't calculated again for the mean values without four-phonon scattering and with one isotope of each element, but is held at 0.21 W/(m K).", "By the fitted force constants, the lowest optical mode at Γ is 28 cm⁻¹, moving the atoms mostly along b, with 58% of its kinetic energy on Fr, 25% on Sb and 10% on F; and the lowest mode of the waves that double the cell, at q = (0, 0, 1/2), is 16 cm⁻¹, with 49% of its kinetic energy on Fr, 24% on Sb, 14% on Br and 13% on F. Under 40 cm⁻¹ the fit can be off by tens of cm⁻¹, and can hide a weak instability. A mode can be low because its atoms are heavy, so these shares needn't show which atom is held most loosely.", "At 600 K its phonons are strongly damped. Heat then also shifts their frequencies, which is left out, and can change the value by a third or more.", "A separate calculation of its harmonic spectrum, by frozen waves, found no imaginary mode at its own wavevectors."]}, "run_times": {"this_property": ["Drawing of randomly displaced supercells: 2 s on 4 vCPUs (Intel Xeon).", "r²SCAN single point, 62 runs: from 16 s to 75 s (both of those: 60 atoms, 4 k-points) on 16 vCPUs, summing to 40 min.", "r²SCAN single point, 84 runs: from 59 s (36 atoms, 4 k-points) to 3.3 min (60 atoms, 2 k-points) on 4 vCPUs (Intel Xeon), summing to 2.6 h.", "r²SCAN DFPT permittivity and Born charges with their ground state (12 atoms, 40 k-points, 160-point k-mesh for the field's response in a reduced basis): 4.7 min on 16 vCPUs (Intel Xeon).", "phono3py and FourPhonon, phonon Boltzmann transport with three-phonon scattering and randomly sampled four-phonon processes, after a fit of force constants to given forces (12 atoms, 637 three-phonon q-points): 6.7 min on 16 vCPUs (AMD EPYC).", "Together these used 24 vCPU-hours."]}}